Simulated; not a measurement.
{"material": "amorphous SiO₂/largely crystalline HfO₂ with an oxide layer of 50% B and 50% Ca", "family": "dipole layers between amorphous silica and largely crystalline hafnia", "design": {"dopant": "Ca", "codopant": "B", "share": 50}, "added_cations_1e14_per_cm2": {"B": 3.63, "Ca": 3.63}, "method": "Learned potentials made this structure. NEP89 quenched the two films, and PET-MAD relaxed them, and then, with every mass set to 25 u, melted the middle of the stack at 5000 K, held it at 3200 K for 4.5 ps, cooled it to 1400 K in 9 ps and then to 100 K, and relaxed it. r²SCAN at 500 eV (PAW, Γ point, dipole correction) then relaxed it for up to 12 steps, towards 0.12 eV/Å. Atoms tagged 0 stayed where the potentials put them, and those tagged 2 moved as one body. The undoped stacks' and crystalline oxides' values were calculated beforehand in the DFT code, with the same PAW files. A threshold shift is the vacuum step of a blank, which is the same stack with a layer of HfO₂, less this stack's.", "check_against_measurements": "This method missed its check: for six elements, differences between mean shifts were 0.32 V off, where 0.25 was allowed and predicting no change gives 0.44. That supports a large change's direction, and not its size. The other quantities are unchecked. No measured shift was compared for B. No measured shift was compared for Ca.", "limits": "There is no silicon channel, gate metal or fixed charge, and the layer was put at the interface by hand. The potentials have no explicit long-range electrostatics. PET-MAD's energies favour large dipoles more than r²SCAN's do, so it probably exaggerates differences between layers. The slab's free faces can set its gap. The melt's height is fixed by an assumed volume for each oxide, which the added thickness mostly repeats.", "note": "This is one small glass. Its step scatters from glass to glass by 0.6 to 1.2 V, depending on the layer, so only the mean of many is a prediction. A state's shares are as the DFT code divides it among the atoms, and another division would give other shares.", "zero_of_the_shifts": "The blank only adds HfO₂ to HfO₂, which should shift nothing, yet its vacuum step lies 0.26 ± 0.05 V from that of the stack with no layer, for an unknown cause. So the zero of these shifts is unsure by about that much, and those from the blank were mostly more negative than the measured ones.", "threshold_shift_of_all_cells_V": {"mean": -0.657, "standard_error": 0.076, "cells": 128, "mean_from_the_stack_with_no_layer": -0.392}, "r2SCAN": {"vacuum_step_hafnia_less_silica_eV": -1.314, "slab_gap_eV": 3.283, "highest_filled_state_shares": {"O": 0.95, "Si": 0.04, "Hf": 0.0, "Ca": 0.02, "B": 0.0}, "lowest_empty_state_shares": {"O": 0.39, "Si": 0.0, "Hf": 0.61, "Ca": 0.0, "B": 0.0}, "threshold_shift_V": -0.037, "largest_force_left_eV_per_angstrom": 0.081, "dopants": {"B": {"effective_coordination_number": 2.94, "oxygen_bond_angstrom": 1.374, "share_of_its_oxygens_on_Si": 0.25, "share_of_its_oxygens_on_Hf": 0.58}, "Ca": {"effective_coordination_number": 4.73, "oxygen_bond_angstrom": 2.355, "share_of_its_oxygens_on_Si": 0.62, "share_of_its_oxygens_on_Hf": 0.25}}, "Si_O_Si_bridges": 42, "oxygens_on_one_Si": 12, "O_O_bonds": 0}, "structure_from_the_learned_potentials": {"cell_angstrom": [10.5, 10.5, 28.0], "elements": "O O O O Si O O Si O Si O Si O O O O O Si Si O O Si Si Si O Si O O O Si O O O Si Si O O O Si O Si O O Si O Si O O Si O O O O O Si O O O O O O Si O Si Si O O O Si O O Si O O Hf O O O O O Hf O Hf Hf O O O Hf Hf O Hf Hf O O Hf Hf O O O O O O O O O Hf O O Hf Hf O O O O O O O Hf O O O Hf Hf Hf O Hf Hf O O O Hf O O O Hf O O O Hf O Hf O Hf O O Ca Ca B B Ca B O O B O O Ca O O O O O", "tags": "111010101100111010101010011111110101000001110000000000011001110011110001112212122212112122222111111122121221212212112121112111222212211221112122111111111111111111", "positions_angstrom": [[1.192, 4.251, 10.51], [3.752, 8.304, 12.295], [9.641, 2.743, 11.662], [5.884, 2.443, 5.294], [0.618, 2.827, 11.049], [0.564, 1.267, 5.21], [7.325, 1.35, 11.994], [8.22, 1.629, 8.095], [4.63, 1.082, 11.781], [2.242, 5.29, 9.884], [4.979, 0.571, 7.06], [3.121, 4.092, 7.477], [6.315, 9.48, 11.414], [2.118, 1.347, 14.51], [5.345, 7.155, 10.498], [8.508, 2.124, 5.055], [7.244, 7.316, 13.419], [9.2, 8.319, 5.672], [3.718, 7.516, 10.956], [8.0, 7.351, 5.066], [5.678, 1.207, 9.457], [5.835, 0.018, 8.313], [6.22, 8.496, 10.137], [1.862, 1.843, 8.572], [3.276, 1.653, 5.426], [2.585, 7.556, 8.216], [8.278, 2.142, 9.618], [3.437, 4.688, 8.945], [1.432, 2.523, 12.46], [0.8, 2.123, 13.976], [7.633, 8.331, 9.42], [8.468, 5.962, 9.197], [7.012, 6.582, 7.343], [1.797, 4.248, 15.847], [3.934, 6.487, 5.964], [1.646, 6.305, 8.754], [9.583, 1.3, 7.291], [5.411, 6.386, 5.27], [4.66, 1.943, 6.244], [0.157, 7.94, 5.022], [6.974, 6.236, 5.742], [2.511, 3.316, 17.011], [3.165, 1.729, 9.522], [8.095, 2.561, 11.197], [1.915, 0.639, 7.48], [9.534, 1.0, 5.688], [1.792, 3.168, 7.609], [2.84, 7.321, 5.105], [8.152, 7.243, 8.303], [7.395, 0.229, 7.906], [2.162, 9.77, 5.219], [4.149, 7.168, 7.406], [7.429, 4.682, 5.423], [3.195, 5.057, 6.189], [1.643, 8.293, 5.602], [5.803, 0.014, 13.781], [3.031, 8.239, 9.62], [9.048, 9.944, 5.421], [7.467, 2.858, 7.336], [2.961, 6.068, 11.098], [4.749, 3.43, 10.877], [6.059, 0.372, 12.196], [4.41, 3.12, 7.334], [1.981, 0.748, 5.835], [4.54, 1.956, 10.342], [0.706, 1.85, 9.735], [5.346, 9.16, 8.922], [1.039, 9.588, 15.319], [7.337, 3.072, 5.728], [9.196, 7.953, 7.275], [1.437, 8.235, 7.199], [2.343, 0.007, 15.399], [10.024, 1.196, 14.177], [0.48, 8.551, 19.349], [2.252, 0.498, 22.55], [0.5, 6.897, 22.974], [4.162, 6.621, 15.657], [2.256, 9.745, 20.965], [5.886, 0.852, 17.238], [5.753, 9.752, 20.962], [9.252, 0.5, 22.548], [5.753, 7.225, 21.163], [9.307, 10.122, 18.732], [5.752, 0.502, 22.546], [9.046, 6.434, 18.183], [7.668, 8.555, 15.422], [5.752, 1.975, 21.156], [7.49, 2.148, 17.413], [7.504, 8.339, 21.446], [7.503, 4.457, 22.919], [5.752, 5.752, 22.55], [0.504, 3.085, 21.448], [4.004, 4.456, 22.922], [0.466, 3.321, 19.292], [7.594, 7.489, 17.18], [9.576, 10.019, 15.253], [4.611, 1.71, 15.098], [3.74, 5.714, 18.647], [2.302, 8.214, 17.512], [0.581, 0.486, 18.792], [0.503, 4.455, 22.919], [9.253, 7.22, 21.153], [8.825, 0.694, 16.824], [7.506, 6.899, 22.972], [7.573, 8.669, 19.09], [7.504, 3.089, 21.445], [2.253, 7.218, 21.159], [9.585, 8.703, 17.125], [4.002, 8.337, 21.449], [9.434, 4.632, 18.937], [7.503, 9.707, 22.92], [0.501, 9.704, 22.916], [7.501, 3.607, 19.245], [2.253, 1.968, 21.158], [4.018, 0.6, 18.973], [4.129, 8.567, 19.321], [4.001, 6.898, 22.978], [5.567, 4.591, 18.871], [9.254, 1.971, 21.158], [3.813, 9.939, 14.862], [3.906, 3.252, 19.27], [2.137, 4.431, 18.819], [4.002, 3.088, 21.447], [4.219, 7.372, 17.606], [6.129, 6.26, 17.97], [2.254, 9.926, 18.806], [2.252, 5.748, 22.551], [5.752, 4.503, 20.964], [4.002, 1.648, 22.974], [4.004, 9.706, 22.923], [4.143, 1.911, 17.405], [7.502, 1.649, 22.971], [9.25, 9.748, 20.962], [2.986, 4.67, 14.809], [5.87, 9.998, 18.81], [9.254, 4.498, 20.961], [0.503, 1.646, 22.977], [0.719, 5.849, 19.229], [0.472, 7.262, 17.812], [7.536, 3.408, 15.401], [9.252, 5.751, 22.545], [8.923, 3.836, 17.155], [0.504, 8.334, 21.445], [2.255, 4.497, 20.966], [9.055, 8.953, 13.648], [7.244, 5.066, 13.628], [6.516, 4.97, 9.74], [8.15, 4.393, 16.096], [7.994, 8.207, 14.08], [4.002, 3.197, 13.124], [4.105, 5.539, 14.815], [5.011, 5.251, 13.868], [7.617, 0.812, 19.062], [4.758, 0.47, 14.622], [5.662, 3.343, 17.358], [7.386, 3.949, 11.535], [5.136, 8.075, 13.955], [7.982, 5.739, 15.873], [5.73, 8.664, 17.238], [0.719, 3.498, 14.89], [2.661, 0.448, 16.931], [1.245, 5.449, 16.789]]}, "structure_after_r2SCAN": {"cell_angstrom": [10.5, 10.5, 28.0], "elements": "O O O O Si O O Si O Si O Si O O O O O Si Si O O Si Si Si O Si O O O Si O O O Si Si O O O Si O Si O O Si O Si O O Si O O O O O Si O O O O O O Si O Si Si O O O Si O O Si O O Hf O O O O O Hf O Hf Hf O O O Hf Hf O Hf Hf O O Hf Hf O O O O O O O O O Hf O O Hf Hf O O O O O O O Hf O O O Hf Hf Hf O Hf Hf O O O Hf O O O Hf O O O Hf O Hf O Hf O O Ca Ca B B Ca B O O B O O Ca O O O O O", "tags": "111010101100111010101010011111110101000001110000000000011001110011110001112212122212112122222111111122121221212212112121112111222212211221112122111111111111111111", "positions_angstrom": [[1.192, 4.295, 10.442], [3.863, 8.315, 12.26], [9.732, 2.86, 11.654], [5.884, 2.443, 5.294], [0.686, 2.857, 10.982], [0.564, 1.267, 5.21], [7.517, 1.327, 11.88], [8.22, 1.629, 8.095], [4.799, 1.098, 11.774], [2.265, 5.327, 9.865], [4.979, 0.571, 7.06], [3.121, 4.092, 7.477], [6.392, 9.455, 11.352], [2.531, 1.258, 14.218], [5.374, 7.141, 10.448], [8.508, 2.124, 5.055], [7.624, 7.336, 13.099], [9.2, 8.319, 5.672], [3.752, 7.527, 10.928], [8.0, 7.351, 5.066], [5.707, 1.196, 9.446], [5.835, 0.018, 8.313], [6.247, 8.476, 10.08], [1.862, 1.843, 8.572], [3.276, 1.653, 5.426], [2.594, 7.573, 8.209], [8.377, 2.176, 9.581], [3.451, 4.703, 8.933], [1.632, 2.478, 12.254], [1.182, 2.043, 13.784], [7.66, 8.366, 9.374], [8.448, 5.974, 9.216], [7.012, 6.582, 7.343], [2.272, 4.203, 15.572], [3.934, 6.487, 5.964], [1.66, 6.33, 8.742], [9.583, 1.3, 7.291], [5.411, 6.386, 5.27], [4.66, 1.943, 6.244], [0.157, 7.94, 5.022], [6.974, 6.236, 5.742], [3.063, 3.304, 16.699], [3.168, 1.703, 9.536], [8.214, 2.6, 11.14], [1.915, 0.639, 7.48], [9.534, 1.0, 5.688], [1.792, 3.168, 7.609], [2.84, 7.321, 5.105], [8.152, 7.243, 8.303], [7.395, 0.229, 7.906], [2.162, 9.77, 5.219], [4.149, 7.168, 7.406], [7.429, 4.682, 5.423], [3.195, 5.057, 6.189], [1.643, 8.293, 5.602], [6.188, -0.002, 13.675], [3.05, 8.258, 9.609], [9.048, 9.944, 5.421], [7.467, 2.858, 7.336], [2.992, 6.088, 11.081], [4.81, 3.425, 10.773], [6.25, 0.378, 12.088], [4.41, 3.12, 7.334], [1.981, 0.748, 5.835], [4.564, 1.937, 10.314], [0.691, 1.862, 9.692], [5.346, 9.15, 8.896], [1.485, 9.497, 15.064], [7.337, 3.072, 5.728], [9.196, 7.953, 7.275], [1.437, 8.235, 7.199], [2.749, -0.041, 15.171], [10.411, 1.121, 13.99], [1.016, 8.48, 19.032], [2.804, 0.414, 22.221], [1.052, 6.813, 22.645], [4.588, 6.625, 15.366], [2.808, 9.661, 20.637], [6.396, 0.784, 16.929], [6.305, 9.668, 20.633], [9.803, 0.415, 22.219], [6.305, 7.141, 20.834], [9.816, 10.038, 18.431], [6.304, 0.418, 22.217], [9.584, 6.352, 17.878], [8.201, 8.483, 15.111], [6.304, 1.891, 20.827], [8.004, 2.062, 17.106], [8.056, 8.255, 21.117], [8.055, 4.372, 22.59], [6.304, 5.667, 22.222], [1.056, 3.0, 21.119], [4.556, 4.372, 22.594], [1.025, 3.256, 18.957], [8.132, 7.403, 16.871], [10.019, 9.894, 14.966], [4.983, 1.686, 14.933], [4.291, 5.644, 18.328], [2.835, 8.171, 17.211], [1.069, 0.418, 18.53], [1.054, 4.37, 22.59], [9.805, 7.136, 20.824], [9.308, 0.586, 16.536], [8.058, 6.815, 22.644], [8.107, 8.58, 18.779], [8.055, 3.005, 21.116], [2.804, 7.133, 20.831], [10.091, 8.609, 16.818], [4.553, 8.253, 21.121], [9.984, 4.55, 18.606], [8.055, 9.622, 22.592], [1.053, 9.62, 22.588], [8.046, 3.523, 18.918], [2.805, 1.883, 20.829], [4.54, 0.504, 18.656], [4.683, 8.488, 19.007], [4.552, 6.813, 22.649], [6.11, 4.518, 18.542], [9.806, 1.886, 20.829], [4.242, 9.884, 14.741], [4.453, 3.177, 18.951], [2.679, 4.388, 18.518], [4.554, 3.004, 21.119], [4.751, 7.318, 17.314], [6.66, 6.191, 17.649], [2.749, 9.867, 18.499], [2.804, 5.664, 22.222], [6.304, 4.419, 20.635], [4.554, 1.563, 22.645], [4.556, 9.622, 22.594], [4.646, 1.859, 17.124], [8.053, 1.565, 22.642], [9.802, 9.664, 20.634], [3.401, 4.692, 14.503], [6.392, 9.922, 18.488], [9.805, 4.413, 20.633], [1.054, 1.562, 22.648], [1.261, 5.792, 18.931], [1.004, 7.196, 17.503], [8.042, 3.351, 15.071], [9.804, 5.666, 22.216], [9.452, 3.751, 16.826], [1.055, 8.25, 21.116], [2.807, 4.412, 20.638], [9.497, 8.925, 13.278], [7.696, 5.105, 13.401], [6.505, 4.949, 9.681], [8.676, 4.31, 15.776], [8.442, 8.188, 13.728], [4.491, 3.198, 13.028], [4.524, 5.556, 14.521], [5.452, 5.265, 13.603], [8.13, 0.736, 18.766], [5.153, 0.426, 14.505], [6.19, 3.278, 17.037], [7.418, 3.935, 11.449], [5.52, 8.081, 13.68], [8.518, 5.667, 15.57], [6.265, 8.595, 16.911], [1.167, 3.415, 14.699], [3.041, 0.474, 16.684], [1.718, 5.4, 16.502]]}, "run_times": ["melt and quench of 2 cells with the learned potential PET-MAD, 64 runs (162 atoms): 2,116 to 6,489 s each on 4 vCPUs (AMD EPYC, Intel Xeon).", "r²SCAN relaxation, 128 runs (162 atoms): 113 to 1,052 s each on 16 vCPUs (AMD EPYC, Intel Xeon).", "HSE06 single point, 4 runs (162 atoms): 430 to 796 s each on 16 vCPUs (AMD EPYC, Intel Xeon)."]}